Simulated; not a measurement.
{"series": "SiFI*, on the clean faces of conductors", "what_changes": "the face", "about": "These values are gathered from the members' own records, and the series may have further members that aren't given here. A pair of members is compared in the methods that have both. The methods disagree on it if two put it in opposite orders, each by more than any stated margin, and it's otherwise too close to tell if one is within that margin. Signs are counted likewise. A percentage is null where the mean size is within the margin. Agreement between methods doesn't show that they're right.", "quantities": [{"quantity": "the energy of HF(g) + SiH4(g) + HI(g) → SiFI* + 3 H2(g), in eV", "methods_and_checks": ["Plane-wave PAW DFT. rev-vdW-DF2 made the structures and vibrations, from starts that learned potentials proposed, and r²SCAN+rVV10, optB88-vdW and RPBE are single points on those structures. optB88-vdW is close kin to rev-vdW-DF2, so their agreement shows little, and RPBE has no dispersion, so it binds large fragments too weakly. A star marks what is adsorbed. Each fragment is alone in its cell on a clean face, where a film that grows is crowded and rough. Energies are electronic, with no zero-point energy unless they say so. Against 9 binding energies of H, O and small molecules on Ru, Rh and Ir, derived from measurements, the mean absolute error was 0.33 eV (29% of the mean size) in rev-vdW-DF2, 0.49 (43%) in r²SCAN+rVV10, 0.33 (29%) in optB88-vdW and 0.29 (25%) in RPBE. In rev-vdW-DF2, all of them were too strong. RPBE's error is mostly that of NH₃ and two alkanes, which it binds too weakly or not at all. In rev-vdW-DF2, 7 differences between them of over 0.2 eV (0.61 on average) were 25% off, and 100% had the right sign. So rev-vdW-DF2 missed our pass mark (0.2 eV and 25%, with differences under 50% off and 85% right in sign). Trends between faces are barely tested. No measured case had a halogen, a precursor or a large ligand, or was on Mo or a compound."], "members": [{"member": "C49-TiSi₂(021)", "rev-vdW-DF2": -2.71, "r²SCAN+rVV10": -2.88, "optB88-vdW": -2.73, "RPBE": -1.98}, {"member": "C54-TiSi₂(111)", "note": "In DFT 1 of its 5 starts didn't stay whole, and the lowest of those became SiF* + I*, so this minimum may be a high and short-lived one, whose energy is no guide to how strongly the face binds it.", "rev-vdW-DF2": -2.48, "r²SCAN+rVV10": -2.5, "optB88-vdW": -2.49, "RPBE": -1.68}, {"member": "C54-TiSi₂(131)", "note": "In DFT 1 of its 2 starts didn't stay whole, and the lowest of those became SiF* + I*, so this minimum may be a high and short-lived one, whose energy is no guide to how strongly the face binds it.", "rev-vdW-DF2": -3.78, "r²SCAN+rVV10": -3.99, "optB88-vdW": -3.77, "RPBE": -2.84}, {"member": "CoSi(100)", "rev-vdW-DF2": -3.35, "r²SCAN+rVV10": -3.57, "optB88-vdW": -3.28, "RPBE": -2.39}, {"member": "CoSi₂(110)", "rev-vdW-DF2": -2.88, "r²SCAN+rVV10": -3.09, "optB88-vdW": -2.88, "RPBE": -2.06}, {"member": "CoSi₂(111)", "rev-vdW-DF2": -2.76, "r²SCAN+rVV10": -3.02, "optB88-vdW": -2.77, "RPBE": -2.02}, {"member": "CsCl-type RuSi(110)", "rev-vdW-DF2": -3.06, "r²SCAN+rVV10": -3.17, "optB88-vdW": -3.06, "RPBE": -2.24}, {"member": "HfSi(210)", "rev-vdW-DF2": -3.03, "r²SCAN+rVV10": -3.08, "optB88-vdW": -3.06, "RPBE": -2.17}, {"member": "IrSi(011)", "rev-vdW-DF2": -3.7, "r²SCAN+rVV10": -3.99, "optB88-vdW": -3.69, "RPBE": -2.83}, {"member": "MnP-type RhSi(011)", "rev-vdW-DF2": -3.35, "r²SCAN+rVV10": -3.5, "optB88-vdW": -3.35, "RPBE": -2.45}, {"member": "Mo₃Si(110)", "rev-vdW-DF2": -3.06, "r²SCAN+rVV10": -3.09, "optB88-vdW": -3.07, "RPBE": -2.2}, {"member": "Mo₅Si₃(110)", "rev-vdW-DF2": -3.06, "r²SCAN+rVV10": -3.14, "optB88-vdW": -3.11, "RPBE": -2.21}, {"member": "NbSi₂(10-12)", "note": "In DFT 1 of its 5 starts didn't stay whole, and the lowest of those became SiF* + I*, so this minimum may be a high and short-lived one, whose energy is no guide to how strongly the face binds it.", "rev-vdW-DF2": -2.63, "r²SCAN+rVV10": -2.68, "optB88-vdW": -2.6, "RPBE": -1.74}, {"member": "NiSi(010)", "note": "In DFT 1 of its 4 starts didn't stay whole, and the lowest of those became SiF* + I*, so this minimum may be a high and short-lived one, whose energy is no guide to how strongly the face binds it.", "rev-vdW-DF2": -3.32, "r²SCAN+rVV10": -3.6, "optB88-vdW": -3.33, "RPBE": -2.45}, {"member": "NiSi(111)", "note": "It moves an atom of the slab by 0.9 Å, so it doesn't simply lie on the face as that was cut. ", "rev-vdW-DF2": -3.03, "r²SCAN+rVV10": -3.38, "optB88-vdW": -2.98, "RPBE": -2.11}, {"member": "NiSi₂(111)", "note": "In DFT 1 of its 3 starts didn't stay whole, and the lowest of those became SiF* + I*, so this minimum may be a high and short-lived one, whose energy is no guide to how strongly the face binds it.", "rev-vdW-DF2": -2.29, "r²SCAN+rVV10": -2.3, "optB88-vdW": -2.37, "RPBE": -1.59}, {"member": "PtSi(011)", "rev-vdW-DF2": -2.64, "r²SCAN+rVV10": -2.72, "optB88-vdW": -2.7, "RPBE": -1.82}, {"member": "TaSi₂(10-12)", "rev-vdW-DF2": -2.53, "r²SCAN+rVV10": -2.6, "optB88-vdW": -2.5, "RPBE": -1.65}, {"member": "Ti₅Si₃(0001)", "note": "It has no spin in r²SCAN+rVV10, which would make the slab a stronger magnet. Its energy includes rev-vdW-DF2's change with spin less the clean slab's, of -0.01 eV. It had the program's warning on its electronic state: unconfirmed state.", "rev-vdW-DF2": -3.88, "r²SCAN+rVV10": -3.96, "optB88-vdW": -3.9, "RPBE": -2.81}, {"member": "ZrSi₂(021)", "rev-vdW-DF2": -2.89, "r²SCAN+rVV10": -3.05, "optB88-vdW": -2.9, "RPBE": -2.15}, {"member": "hexagonal MoSi₂(10-11)", "note": "It moves an atom of the slab by 0.87 Å, so it doesn't simply lie on the face as that was cut.", "rev-vdW-DF2": -2.98, "r²SCAN+rVV10": -3.09, "optB88-vdW": -3.0, "RPBE": -1.99}, {"member": "tetragonal MoSi₂(110)", "note": "In DFT 2 of its 5 starts didn't stay whole, and the lowest of those became SiF* + I*, so this minimum may be a high and short-lived one, whose energy is no guide to how strongly the face binds it.", "rev-vdW-DF2": -3.23, "r²SCAN+rVV10": -3.19, "optB88-vdW": -3.22, "RPBE": -2.24}, {"member": "tetragonal MoSi₂(112)", "note": "In DFT 1 of its 5 starts didn't stay whole, and the lowest of those became SiF* + I*, so this minimum may be a high and short-lived one, whose energy is no guide to how strongly the face binds it.", "rev-vdW-DF2": -2.64, "r²SCAN+rVV10": -2.77, "optB88-vdW": -2.68, "RPBE": -1.84}, {"member": "tetragonal WSi₂(112)", "rev-vdW-DF2": -2.71, "r²SCAN+rVV10": -2.88, "optB88-vdW": -2.75, "RPBE": -1.9}, {"member": "δ-Ni₂Si(100)", "rev-vdW-DF2": -3.74, "r²SCAN+rVV10": -4.01, "optB88-vdW": -3.64, "RPBE": -2.79}], "agreement": {"margin": 0.05, "all methods but RPBE": {"on_each_member's_sign": {"agree": 25, "disagree": 0}, "on_each_pair's_order": {"agree": 255, "disagree": 6, "too_close_to_tell": 39}}, "all methods": {"on_each_member's_sign": {"agree": 25, "disagree": 0}, "on_each_pair's_order": {"agree": 249, "disagree": 8, "too_close_to_tell": 43}}, "r²SCAN+rVV10 against rev-vdW-DF2": {"on_each_member's_sign": {"agree": 25, "disagree": 0}, "on_each_pair's_order": {"agree": 258, "disagree": 1, "too_close_to_tell": 41}, "mean_difference": -0.141, "mean_absolute_difference_as_percent_of_the_mean_size": 4.8, "mean_absolute_difference_in_changes_between_members_as_percent_of_their_mean_size": 23.8}, "optB88-vdW against rev-vdW-DF2": {"on_each_member's_sign": {"agree": 25, "disagree": 0}, "on_each_pair's_order": {"agree": 272, "disagree": 0, "too_close_to_tell": 28}, "mean_difference": -0.004, "mean_absolute_difference_as_percent_of_the_mean_size": 1.0, "mean_absolute_difference_in_changes_between_members_as_percent_of_their_mean_size": 8.8}, "RPBE against rev-vdW-DF2": {"on_each_member's_sign": {"agree": 25, "disagree": 0}, "on_each_pair's_order": {"agree": 259, "disagree": 2, "too_close_to_tell": 39}, "mean_difference": 0.863, "mean_absolute_difference_as_percent_of_the_mean_size": 28.5, "mean_absolute_difference_in_changes_between_members_as_percent_of_their_mean_size": 20.9}}}]}